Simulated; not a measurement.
{"formula": "Tl2GaAlS4", "space_group": "I-4", "property": "refractive index and optical absorption", "method": {"name": "r²SCAN+rVV10 by independent particles, moved to HSE06's gap, without excitons, local fields, phonons or spin–orbit coupling", "program": "dft", "known_error": "In our tests on 54 crystals with direct gaps over 1.2 eV, it missed the refractive index measured below the gap by 3% on average, while Abbe numbers were about a quarter too high, and absorption near the edge was often only half the measured."}, "notes": ["If p, d or f levels of Tl form a band edge, spin–orbit coupling mixes them, which can shrink the spread between polarisations.", "The onsets share the error of HSE06's gap. In our tests on 56 compounds of Tl, Pb or Bi, HSE06 without spin–orbit coupling missed the measured gap by 0.5 eV on average, and was usually too wide.", "Coordinates of k are in the reciprocal axes of the conventional cell.", "The remaining notes are on the crystal's structure and ground state.", "The gap in r²SCAN+rVV10 is typically 20 to 30% too narrow, by our tests.", "With spin–orbit coupling a gap in r²SCAN+rVV10 is usually too narrow, so it needn't be nearer the real one than the gap without."], "caution": "Some of these results are doubtful; see the notes after them.", "values": {"refractive_index_at_long_wavelengths": 2.51, "electronic_permittivity": 6.29, "refractive_index_at_589_nm": 2.68, "refractive_index_at_589_nm_by_polarisation": {"across c": 2.75, "along c": 2.52}, "birefringence_at_long_wavelengths": 0.2, "birefringence_at_589_nm": 0.233, "abbe_number": 12, "onset_of_direct_absorption_at_1_per_μm_eV": 3.23, "onset_above_band_gap_eV": 0.38, "onset_of_direct_absorption_at_10_per_μm_eV": 3.65, "direct_absorption_at_589_nm_per_μm": 0, "efficiency_of_an_ideal_solar_cell_0.5_μm_thick_by_direct_absorption_percent": 2.2}, "structure": {"cell": {"a": 6.937, "c": 8.154}, "sites": [["Tl", "2a", 0, 0, 0], ["Tl", "2c", 0, 0.5, 0.25], ["Ga", "2b", 0, 0, 0.5], ["Al", "2d", 0, 0.5, 0.75], ["S", "8g", 0.1511, 0.2505, 0.6277]], "relaxed_in": "r²SCAN+rVV10", "starting_structure": "a calculated one from the Alexandria database"}, "ground_state": {"method": "r²SCAN+rVV10", "program": "dft", "energy_above_hull_meV_per_atom": 60, "magnetic_order": "none"}, "notes_on_the_results": {"notes": ["Every transition is moved up by 0.42 eV, which makes the least direct gap 3.20 eV, as in HSE06. The band gap in HSE06 is 2.84 eV, and without phonons nothing is absorbed between the two.", "The transition across r²SCAN+rVV10's least direct gap, at a point near k = (0.62, 0.01, 0), is allowed: its Kane energy 2|p|²/m is 1.07 eV, as a mean over polarisations (1.5 across c and 0.11 along c).", "Some polarisation reaches 1 per μm at 3.21 eV, and at 3.42 eV all of them do, a spread of 0.21 eV. By axis, it is first reached at 3.21 eV across c and 3.42 eV along c.", "Up to 10 eV, the mean ε₂, smoothed by 0.1 eV, has peaks of 11 at 4.7 eV and 11 at 5.8 eV.", "Sunlight (AM1.5G) offers 2.8 mA/cm² above the band gap of 2.84 eV, of which a film 500 nm thick on a mirror, with no reflection at its front, absorbs 1.0 by direct transitions. With only the radiative loss of a perfect absorber with that gap, a film's efficiency would be 2.2%. With so indirect a gap a real film also absorbs with a phonon's help, as silicon does, and could be far more efficient.", "Spin–orbit coupling, which is left out, narrows the least direct gap by 0.41 eV, and may move the onsets by as much. A solar cell's efficiency could be far from this one."]}, "run_times": {"this_property": ["HSE06 single point with band energies (8 atoms, 4×4×4 k-mesh, bands at 4 k-points): 25 s on 16 vCPUs (Intel Xeon).", "r²SCAN+rVV10 single point with independent-particle optics (8 atoms, 96 k-points, 48-point k-mesh for the optics, 70 bands, k·p interpolation between the k-points): 39 s on 4 vCPUs (Intel Xeon).", "r²SCAN+rVV10 single point with independent-particle optics (8 atoms, 96 k-points, 1 k-point for the optics, 17 empty bands): 23 s on 4 vCPUs (Intel Xeon).", "Together these used 11 vCPU-minutes."]}}